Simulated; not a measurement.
{"film": "amorphous In–Ga–Zn oxide (In:Ga:Zn = 5:1:3)", "defect": "one H in an oxygen vacancy", "method": "Plane-wave PAW DFT in VASP 6.6.1, with the potentials In_d, Ga_d_GW, Zn, O and H, at 450 eV, in a periodic amorphous cell of about 72 metal atoms, made self-consistent at the one k-point (¼, ¼, ¼). Each run begins with a rough one in PBEsol, which in a charged cell gives a BRMIX warning, as it starts from neutral atoms. Every run is a single point at a structure that r²SCAN relaxed in our DFT code, in a cell that a learned potential had quenched. A defect's structure is a minimum from a search about one site. It needn't be the lowest there, nor its charge the stable one. The cell has one defect for about 100 O, and a uniform background cancels any charge. Its O are matched to the perfect film's by the least movement, which also names any vacant site, and a distance from the defect is from the nearest of that site and its H. r²SCAN and LAK are meta-GGAs, and HSE06 is a screened hybrid. A shift is a core electron's binding energy, as XPS sees it, less its element's mean in the perfect cell. An initial-state shift has no hole, and is that of the depth of r²SCAN's 1s level, for the metals too. A shift with the hole comes from the cost in total energy of taking an electron from one atom's O 1s, In 3d, Ga 2p or Zn 2p shell and out of the cell, while the valence electrons relax, without spin, and the atoms and the other core electrons are held. That cost less the 1s level's depth is set against its mean over eight O, or two atoms of that metal, drawn at random from the perfect cell, and the difference is added to the initial-state shift. A defect's cell is aligned with the perfect one on the levels of the half of the atoms that lie furthest from the defect. The atoms described are any hydroxyl's O, the nearest metal to any H on metal and, where electrons are trapped, the nearby metal or pair of metals whose spheres gain most s electrons in r²SCAN. Beside an H, those must also match the metals that hold the electrons in our DFT code. If that leaves no O or no metal, the most changed one is added, which is that within 4 Å whose 1s level the defect moves most, up or down. In, Ga and Zn count as bonded to O within 2.65, 2.35 and 2.5 Å, and to H within 2.45, 2.2 and 2.25, and H to O within 1.3.", "film's_making": "The film is modelled by 6 cubic, periodic and stoichiometric cells of 168 atoms, with no surface and no hydrogen of their own. A learned potential cooled each from a melt, at 10 K/ps from 1,900 to 700 K, at no pressure. 2 more of this film's cells were dropped for beginning to crystallise. r²SCAN relaxed the cells to zero pressure, though a cube keeps a shear stress of about 1 GPa, and aged them: it put a vacancy (neutral, and +2) or a proton at each O, or a hydride beside each metal atom, relaxed, undid that and relaxed again, and kept any form that was over 0.04 eV lower with no O–O or metal–metal bond. A wider search can still find lower ones. A sputtered or ALD film isn't made so, and its structure may differ.", "known_errors": "An initial-state shift can have the wrong sign beside a defect: in our first 450 or so defects, r²SCAN's hole added 0.4 to 1.0 eV at a hydroxyl, and took 0.3 to 1.0 eV from a metal with trapped electrons, 0.2 ± 0.1 from a hydride's metal and 0.1 ± 0.2 from an O beside a vacancy. Beside a charged defect that was alone, with no free carriers, the shifts would be roughly 0.2 eV higher for each positive charge and lower for each negative one, which can be 100% of them, and that isn't added. The few drawn atoms leave the zero of the shifts with a hole unsure by about 0.04 eV, or 8% of a shift of 0.5 eV. In five defects' cells, a cutoff of 600 eV or four k-points moved r²SCAN's shifts by at most 0.01 eV, or 2% of their mean size. Between gases, such shifts were within about 5% of those of PySCF with all electrons, though each metal had only two or three gases. No larger cell was tried, and no second code has repeated a film.", "lab_check": "Against hydroxyls' measured O 1s shifts in eight crystalline hydroxides and oxyhydroxides, r²SCAN's were 14% (0.16 eV) off on average, mostly too small, which passes our bar of 25%. LAK's and HSE06's were 12% off. In amorphous InGaZnO₄, ZnGa₂O₄ and ZnAl₂O₄, seven separations of O 1s from a metal's line, less the same in that metal's own oxide, were 92% (0.23 eV) off in r²SCAN, which misses that bar, though the sources themselves scatter by 0.1 to 0.3 eV. The shifts of metal–metal bonds in GaSe and InSe had the right sign and were 33% too small, but are too few for a test. No shift at a vacancy or a hydride was checked.", "series": "XPS shifts: single H atoms in oxygen vacancies in amorphous In–Ga–Zn oxide (In:Ga:Zn = 5:1:3)", "cell": {"name": "cell 5, site 82", "atoms_with_no_defect": "In40 Ga8 Zn24 O96", "side_Å": 12.97, "film's_density_g/cm³": 6.31}, "charge": "−1", "hydrogen_is": "H on metal", "metals_about_the_vacant_site_in_the_perfect_film": "In4", "atoms_within_4_Å_of_the_defect_or_described_below,_by_their_numbers_in_this_cell,_xyz_in_Å": "the vacant site: 1.34 -0.38 -0.78; H 167: 0.00 0.00 0.00; In 27: 1.48 -1.92 -1.73; In 6: -0.08 1.84 0.12; In 24: 2.73 0.72 -1.48; In 32: 1.30 -1.00 1.20; O 117: 1.12 1.19 1.80; O 146: -0.73 -1.85 1.42; O 125: -1.69 0.29 -1.96; O 100: 1.50 -2.89 0.20; O 152: 0.89 2.10 -1.76; O 114: -0.62 -2.58 -1.37; O 111: -2.12 2.11 0.12; O 165: 3.62 -0.79 1.15; Ga 41: -2.02 -1.51 -1.77; O 145: 2.52 0.29 -3.74; Zn 63: -2.60 1.38 1.86; O 102: 3.58 -2.43 -2.50; O 118: 3.24 2.44 0.16; O 155: 4.80 0.17 -1.21; O 73: 1.19 -2.59 -3.74; In 3: -0.49 1.77 -3.28; In 38: -0.56 -3.73 0.56; O 93: 1.69 -1.18 3.25; O 75: 0.95 3.76 0.44; In 37: 0.74 0.67 3.82; In 12: -1.92 -1.74 3.03; O 95: -1.24 2.02 3.22", "about_this_form": ["In r²SCAN this form's highest filled level lies over the conduction edge or within 0.3 eV of it, so in a larger cell the band may take its electrons.", "Its H is bonded as at charge +1, and metals nearby trap the two further electrons. Except in Ga-rich films with no In, such forms nearly always lie over their site's form at +1 in HSE06, even with the Fermi level at the conduction edge."], "atoms": [{"line": "O 1s of atom 75", "is": "the most changed O within 4 Å", "neighbours_(and_how_many_O_each_metal_has)": "Zn at 1.98 Å (5 O), In at 2.13 Å (6 O), In at 2.20 Å (4 O), In at 2.23 Å (6 O)", "from_the_defect_Å": 3.9, "in_the_perfect_film": "Zn at 1.89 Å (5 O), In at 2.02 Å (6 O), In at 2.10 Å (6 O)", "moved_from_there_Å": 0.27, "initial-state_shift_in_r²SCAN_eV": -0.3, "of_which_the_change_from_the_perfect_film_eV": 0.76, "shift_with_the_hole_eV": {"r²SCAN": -0.38, "LAK": -0.4, "HSE06": -0.38}}, {"line": "In 3d of atom 6", "is": "the nearest metal to an H on metal", "neighbours": "O at 2.06, 2.13, 2.16 and 2.20 Å; H at 1.85 Å; nearest metal Zn at 3.10 Å", "from_the_defect_Å": 1.85, "in_the_perfect_film": "O at 2.09, 2.12, 2.14, 2.20 and 2.21 Å; nearest metal Zn at 3.18 Å", "moved_from_there_Å": 0.88, "initial-state_shift_in_r²SCAN_eV": 0.16, "of_which_the_change_from_the_perfect_film_eV": -0.17, "shift_with_the_hole_eV": {"r²SCAN": -0.05, "LAK": -0.1, "HSE06": -0.05}}, {"line": "In 3d of atom 24", "is": "a metal with a share of the trapped electrons", "neighbours": "O at 2.16, 2.29, 2.31, 2.32 and 2.43 Å; nearest metal In at 2.92 Å", "from_the_defect_Å": 1.91, "in_the_perfect_film": "O at 2.11, 2.13, 2.17, 2.20, 2.23 and 2.34 Å; nearest metal In at 3.12 Å", "moved_from_there_Å": 0.29, "s_electrons_gained_in_r²SCAN": 0.12, "initial-state_shift_in_r²SCAN_eV": 0.26, "of_which_the_change_from_the_perfect_film_eV": 0.33, "shift_with_the_hole_eV": {"r²SCAN": -0.39, "LAK": -0.4, "HSE06": -0.44}}, {"line": "In 3d of atom 27", "is": "a metal with a share of the trapped electrons", "neighbours": "O at 2.14, 2.17, 2.23 and 2.30 Å; nearest metal In at 2.92 Å", "from_the_defect_Å": 1.81, "in_the_perfect_film": "O at 2.09, 2.11, 2.16, 2.16, 2.23 and 2.42 Å; nearest metal In at 3.07 Å", "moved_from_there_Å": 0.44, "s_electrons_gained_in_r²SCAN": 0.12, "initial-state_shift_in_r²SCAN_eV": 0.1, "of_which_the_change_from_the_perfect_film_eV": 0.33, "shift_with_the_hole_eV": {"r²SCAN": -0.52, "LAK": -0.56, "HSE06": -0.56}}], "other_atoms_within_4_Å": {"columns": "the atom (and its neighbours), its distance from the defect in Å, its initial-state shift in r²SCAN, and the change in that from the perfect film, in eV", "rows": ["In 32 (5 O and 1 H, was 6 O) 2.03 0.04 0.48", "O 117 (In4) 2.43 -0.03 -0.22", "O 146 (In3) 2.44 -0.65 -0.25", "O 125 (In2Ga) 2.61 -0.36 -0.53", "O 100 (In4) 2.70 -0.10 -0.02", "O 152 (In4) 2.70 0.36 0.13", "O 114 (In2Ga) 2.99 -0.53 -0.08", "O 111 (In2Zn2) 2.99 0.33 0.08", "O 165 (InGaZn) 3.01 -0.54 -0.04", "Ga 41 (4 O) 3.08 -0.01 -0.12", "O 145 (In2Zn2) 3.26 -0.27 -0.20", "Zn 63 (4 O) 3.48 0.49 0.11", "O 102 (In2Zn2) 3.49 -0.16 -0.03", "O 118 (In4) 3.52 -0.46 0.02", "O 155 (In2Ga) 3.53 -0.10 -0.22", "O 73 (In3Zn) 3.70 -0.05 -0.06", "In 3 (5 O, was 4 O) 3.76 -0.05 -0.14", "In 38 (7 O) 3.81 0.12 0.04", "O 93 (In2Zn) 3.85 -0.72 -0.04", "In 37 (5 O) 3.94 0.17 0.14", "In 12 (5 O) 3.99 -0.07 -0.02", "O 95 (In3Zn) 4.00 -0.07 -0.09"]}, "initial-state_shifts_in_r²SCAN_of_the_cell's_95_O": {"mean_change_from_the_perfect_film_of_the_16_within_4_Å_eV": -0.05, "greatest_eV": {"here": 0.85, "at_the_same_sites_in_the_perfect_film": 0.98}, "number_over_+0.8_eV": {"here": 2, "at_the_same_sites_in_the_perfect_film": 2}}, "rough_addition_to_the_shifts_beside_the_defect_if_it_were_alone,_with_no_background_or_free_carriers,_as_a_point_charge_in_the_film's_calculated_static_permittivity_eV": -0.18, "mean_seconds_for_one_hole_on_16_vCPUs,_with_the_last_two_starting_from_r²SCAN's_orbitals": {"the start in PBEsol": 258, "r²SCAN": 456, "LAK": 549, "HSE06": 2736}, "run_times": ["r²SCAN ground state, with core levels and field gradients, in VASP, 2 runs (168 atoms): 687 to 848 s each on 16 vCPUs (AMD EPYC, Intel Xeon).", "single points with a core hole in r²SCAN, then LAK, then HSE06, in VASP, 4 runs (168 atoms): 3,559 to 4,585 s each on 16 vCPUs (AMD EPYC).", "LAK ground state, with core levels and field gradients, in VASP (168 atoms): 950 s on 16 vCPUs (AMD EPYC).", "HSE06 ground state, with core levels and field gradients, in VASP (168 atoms): 3,508 s on 16 vCPUs (AMD EPYC)."]}